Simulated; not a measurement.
{"formula": "BaCa2Zn2Si2", "space_group": "R-3m", "property": "Bader charges", "method": {"name": "r²SCAN, with Bader's analysis of the density", "program": "our DFT code", "known_error": "In our tests on over 100 crystals, our DFT code's and VASP's mean charges of an element differed by 0.01 e in the median, and by about 0.3 e at most, in perchlorates, where our DFT code's match a calculation with all the electrons."}, "notes": ["A Bader charge is not an oxidation state: in a salt it's usually smaller, and in an alloy it also counts how the atoms share the space.", "Our own script averages the atoms' charges, and gives any maximum of the density on a bond between two like atoms of a non-metal or metalloid to those atoms.", "Electrons between the atoms, as in an electride, count as an atom's unless the density has a maximum there."], "structure": {"cell": {"a": 4.435, "c": 29.979}, "sites": [["Ba", "3a", 0, 0, 0], ["Ca", "6c", 0, 0, 0.1341], ["Zn", "6c", 0, 0, 0.4171], ["Si", "6c", 0, 0, 0.2504]], "relaxed_in": "r²SCAN", "starting_structure": "a calculated one from the Alexandria database"}, "values": {"mean_charges_e": {"Ba": 1.19, "Ca": 1.23, "Zn": -0.43, "Si": -1.4}, "mean_basin_volumes_Å3": {"Ba": 29.7, "Ca": 15.2, "Zn": 23.5, "Si": 31.6}}, "ground_state": {"method": "r²SCAN", "program": "our DFT code", "energy_above_hull_meV_per_atom": 104, "magnetic_order": "none"}, "run_times": {"this_property": ["Our DFT code, r²SCAN single point with Bader charges (7 atoms, 675 k-points): 22 s on 4 vCPUs (Intel Xeon)."]}}